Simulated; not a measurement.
{"formula": "NaUBr5", "space_group": "C2/c", "property": "refractive index and optical absorption", "method": {"name": "r²SCAN+U by independent particles, moved to HSE06's gap, without excitons, local fields, phonons or spin–orbit coupling", "program": "dft", "known_error": "We have no test on magnets, and in our tests on 54 other crystals with direct gaps over 1.2 eV, it missed the refractive index measured below the gap by 3% on average."}, "notes": ["In a magnet one shift for all transitions is crude, and those within an ion's own shell, which colour many such crystals, are missing. With uranium, spin–orbit coupling could lower the edge by anything from almost nothing to about 1.2 eV, and no value from this spectrum is corrected for that. If p, d or f levels of uranium form a band edge, spin–orbit coupling mixes them, which can brighten a weak or forbidden transition, though not one that parity forbids, and can shrink the spread between polarisations. r²SCAN+U misplaces the f levels of uranium, so the transitions from or to them are unreliable.", "Spin–orbit coupling, which is left out, splits a partly filled f shell, and may change the gap and this spectrum markedly.", "The onsets share the error of HSE06's gap. We have no test on such magnets, and in our tests on four magnetic dioxides of actinides HSE06 missed the measured gap by 0.3 eV on average.", "Coordinates of k are in the reciprocal axes of the conventional cell.", "The remaining notes are on the crystal's structure and ground state.", "The ground state's moments on uranium are the spins alone, without the orbital moments that spin–orbit coupling brings. The real moments on uranium, and their order, may be quite different, or they may vanish.", "In our tests on UO₂, CeO₂ and CeF₃, the gap in r²SCAN+U was about 1 to 3 eV too narrow (against the measured gaps in Chen and Kaltsoyannis, J. Phys. Chem. C 126, 11426, 2022; Lukens et al., Chemical Science, 2023; and Itoh et al., Journal of Luminescence, 2009).", "With spin–orbit coupling a gap in r²SCAN+U is usually too narrow, so it needn't be nearer the real one than the gap without.", "r²SCAN+U can choose the wrong magnetic order, or give one to a crystal that really has none."], "caution": "The crystal's structure or ground state is in some doubt; see the notes after the results.", "structure": {"cell": {"a": 10.697, "b": 9.488, "c": 11.151, "beta": 115.07}, "sites": [["Na", "4e", 0, 0.0889, 0.25], ["U", "4c", 0.25, 0.25, 0], ["Br", "4e", 0, 0.7522, 0.25], ["Br", "8f", 0.0953, 0.3207, 0.133], ["Br", "8f", 0.2008, -0.0311, 0.0205]], "relaxed_in": "r²SCAN+U (U = 1 eV on uranium)", "starting_structure": "a calculated one from the Alexandria database"}, "values": {"refractive_index_at_long_wavelengths": 1.79, "electronic_permittivity": 3.22, "refractive_index_at_589_nm": 1.84, "refractive_index_at_589_nm_by_polarisation": {"at 55° from c": 1.79, "along b": 1.86, "at 30° from a": 1.87}, "birefringence_at_long_wavelengths": 0.071, "birefringence_at_589_nm": 0.084, "abbe_number": 22, "onset_of_direct_absorption_at_1_per_μm_eV": 3.78, "onset_above_band_gap_eV": 0.58, "onset_of_direct_absorption_at_10_per_μm_eV": 4.08, "direct_absorption_at_589_nm_per_μm": 0, "efficiency_of_an_ideal_solar_cell_0.5_μm_thick_by_direct_absorption_percent": 0.6}, "ground_state": {"method": "r²SCAN+U", "program": "dft", "energy_above_hull_meV_per_atom": 47, "magnetic_order": "antiferromagnetic", "kind_of_order_is_decided_in_this_method": false}, "notes_on_the_results": {"notes": ["Every transition is moved up by 1.32 eV, which makes the least direct gap 3.21 eV, as in HSE06. That is also its band gap, to within 0.02 eV.", "The transition across r²SCAN+U's least direct gap, at the zone-boundary point k = (0.5, 0.5, 0), is forbidden or nearly so: its Kane energy 2|p|²/m is under 0.01 eV. No transition at that point up to 3.0 eV higher has a mean Kane energy of 1 eV.", "Direct absorption that is under 1 per μm, but can still matter in a thick piece, begins at the least direct gap of 3.21 eV.", "Some polarisation reaches 1 per μm at 3.77 eV, and at 4.06 eV all of them do, a spread of 0.29 eV. The first polarisation lies at 27° from a and the last at 54° from c, 88° apart.", "Up to 10 eV, the mean ε₂, smoothed by 0.1 eV, has peaks of 1.1 at 4.2 eV, 1.8 at 5.3 eV and 3.9 at 7.2 eV.", "The remaining notes are on the crystal's structure and ground state.", "The crystal's relaxation moved far from the starting structure.", "Started from a learned potential's guess instead, DFT relaxes the crystal into another form, with space group C2/c and 39.20 Å³ per atom, which is 5 meV per atom lower, and which the energy above the hull doesn't count."]}, "run_times": {"this_property": ["HSE06 single point with band energies (14 atoms, 18 k-points, bands at 7 k-points, spin-polarised): 39 min on 16 vCPUs (Intel Xeon).", "HSE06 single point with band energies (14 atoms, 18 k-points, bands at 9 k-points, spin-polarised): 33 min on 32 vCPUs (Intel Xeon).", "PBEsol+U single point, 2 runs (14 atoms, 9 k-points, spin-polarised): 30 s to 10 min each on 4 vCPUs (Intel Xeon).", "PBEsol+U search for the lowest filling of the orbitals (14 atoms, 9 k-points, spin-polarised, light settings): 10 min on 4 vCPUs (Intel Xeon).", "r²SCAN+U single point with independent-particle optics, 2 runs (14 atoms, 96 k-points, spin-polarised): 4.5 min (1 k-point for the optics, 54 empty bands) and 28 min (111 empty bands, k·p interpolation between the k-points) on 16 vCPUs (Intel Xeon).", "Together these used 38 vCPU-hours."]}}